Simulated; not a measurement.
{"series": "A free film of monoclinic (P2₁/c) HfO2 with (111) faces, 2 layers of cations thick, bare", "what_changes": "the strain", "about": "These values are gathered from the members' own records, and the series may have further members that aren't given here. A pair of members is compared in the methods that have both. The methods disagree on it if two put it in opposite orders, each by more than any stated margin, and it's otherwise too close to tell if one is within that margin. Signs are counted likewise. A percentage is null where the mean size is within the margin. Agreement between methods doesn't show that they're right.", "quantities": [{"quantity": "the film's energy over the compound's usual crystal, in meV per cation", "methods_and_checks": ["Single points, in VASP unless another code is named, on r²SCAN+rVV10 structures that the learned potential PET-MAD searched, at 0 K with static nuclei. One-shot HSE06 is HSE06's energy and levels on r²SCAN+rVV10's orbitals, without self-consistency. r²SCAN+rVV10's bare surface energies, as means over Wulff shapes, against 17 measured on oxides, nearly all by calorimetry on powders: 28% off on average (our mark is 25%), and 7 are too large in size; the changes between them are 79% off (mark 50%), and 37 of 49 go the right way. This missed our marks. The measurements disagree too: monoclinic ZrO2 has 3.45 J/m² by its heat of solution (Radha et al., 2009), and 1.93 by that of adsorbing water (Drazin and Castro, 2015). r²SCAN+rVV10's shifts of the outer atoms, against 18 from diffraction on TiO2, Al2O3, MgO and ZnO: 64% off on average (our mark is 40%), and 12 are too large in size; 16 of 18 have the right sign. This missed our marks. A search with twice the effort, from another seed, found a lower form, by over 0.02 J/m², in 0 of 40 bare films that keep their phase. The largest gain was 0.00 J/m², or 0% of their mean surface energy. The records give the forms so found, but a film with no such start may have missed as much."], "members": [{"member": "at its crystal's own lattice", "r²SCAN+rVV10": 1275.4, "r²SCAN": 1104.1, "PBEsol": 1039.5, "LDA": 1224.9, "one-shot HSE06": 1004.1, "HSE06": 1001.1}, {"member": "with its lattice free", "note": "It has left its phase, as it was cut.", "r²SCAN+rVV10": 877.7, "r²SCAN": 761.1, "PBEsol": 696.2, "LDA": 779.8, "one-shot HSE06": 682.8, "HSE06": 682.0}], "agreement": {"margin": 8.0, "all methods": {"on_each_member's_sign": {"agree": 2, "disagree": 0}, "on_each_pair's_order": {"agree": 1, "disagree": 0}}, "r²SCAN against r²SCAN+rVV10": {"on_each_member's_sign": {"agree": 2, "disagree": 0}, "on_each_pair's_order": {"agree": 1, "disagree": 0}, "mean_difference": -144.0, "mean_absolute_difference_as_percent_of_the_mean_size": 13.4, "mean_absolute_difference_in_changes_between_members_as_percent_of_their_mean_size": 13.8}, "PBEsol against r²SCAN+rVV10": {"on_each_member's_sign": {"agree": 2, "disagree": 0}, "on_each_pair's_order": {"agree": 1, "disagree": 0}, "mean_difference": -209.0, "mean_absolute_difference_as_percent_of_the_mean_size": 19.4, "mean_absolute_difference_in_changes_between_members_as_percent_of_their_mean_size": 13.7}, "LDA against r²SCAN+rVV10": {"on_each_member's_sign": {"agree": 2, "disagree": 0}, "on_each_pair's_order": {"agree": 1, "disagree": 0}, "mean_difference": -74.2, "mean_absolute_difference_as_percent_of_the_mean_size": 6.9, "mean_absolute_difference_in_changes_between_members_as_percent_of_their_mean_size": 11.9}, "one-shot HSE06 against r²SCAN+rVV10": {"on_each_member's_sign": {"agree": 2, "disagree": 0}, "on_each_pair's_order": {"agree": 1, "disagree": 0}, "mean_difference": -233.0, "mean_absolute_difference_as_percent_of_the_mean_size": 21.7, "mean_absolute_difference_in_changes_between_members_as_percent_of_their_mean_size": 19.2}, "HSE06 against r²SCAN+rVV10": {"on_each_member's_sign": {"agree": 2, "disagree": 0}, "on_each_pair's_order": {"agree": 1, "disagree": 0}, "mean_difference": -235.0, "mean_absolute_difference_as_percent_of_the_mean_size": 21.8, "mean_absolute_difference_in_changes_between_members_as_percent_of_their_mean_size": 19.8}}}, {"quantity": "the film's gap, in eV", "methods_and_checks": ["Single points, in VASP unless another code is named, on r²SCAN+rVV10 structures that the learned potential PET-MAD searched, at 0 K with static nuclei. One-shot HSE06 is HSE06's energy and levels on r²SCAN+rVV10's orbitals, without self-consistency. The crystals' ionisation energies in HSE06, one-shot or self-consistent, against 9 from photoemission on oxides and GaN: 7% off on average (our mark is 10%), and 3 are too large in size; the changes between them are 71% off (mark 50%), and 24 of 27 go the right way. This missed our marks. A search with twice the effort, from another seed, found a lower form, by over 0.02 J/m², in 0 of 40 bare films that keep their phase. The largest gain was 0.00 J/m², or 0% of their mean surface energy. The records give the forms so found, but a film with no such start may have missed as much. One-shot gaps are wider than self-consistent ones by 10% in TiO2, 32% in CeO2, and within 5% of them in our other compounds that had both."], "members": [{"member": "at its crystal's own lattice", "r²SCAN+rVV10": 4.69, "one-shot HSE06": 5.82, "HSE06": 5.69}, {"member": "with its lattice free", "note": "It has left its phase, as it was cut.", "r²SCAN+rVV10": 5.21, "one-shot HSE06": 6.47, "HSE06": 6.37}], "agreement": {"margin": 0.05, "all methods": {"on_each_member's_sign": {"agree": 2, "disagree": 0}, "on_each_pair's_order": {"agree": 1, "disagree": 0}}, "one-shot HSE06 against r²SCAN+rVV10": {"on_each_member's_sign": {"agree": 2, "disagree": 0}, "on_each_pair's_order": {"agree": 1, "disagree": 0}, "mean_difference": 1.19, "mean_absolute_difference_as_percent_of_the_mean_size": 24.1, "mean_absolute_difference_in_changes_between_members_as_percent_of_their_mean_size": 25.0}, "HSE06 against r²SCAN+rVV10": {"on_each_member's_sign": {"agree": 2, "disagree": 0}, "on_each_pair's_order": {"agree": 1, "disagree": 0}, "mean_difference": 1.08, "mean_absolute_difference_as_percent_of_the_mean_size": 21.8, "mean_absolute_difference_in_changes_between_members_as_percent_of_their_mean_size": 30.8}}}]}